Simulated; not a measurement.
{"formula": "RbAcMo2O7", "space_group": "P4/mmm", "property": "magnetic ground state among collinear orders", "method": {"name": "r²SCAN+U (U = 2.7 eV on Mo)", "program": "dft", "known_error": "On oxides and halides with a U in our tests, it told rightly whether a magnet has a net moment or is an antiferromagnet in 158 of 184, missed measured ordered moments by 0.3 μB on average, and gave an order to 10 of 11 that really have none."}, "notes": ["The moments are spins alone, and a site's is that within a sphere whose radius is about 0.4 of its atom's shortest bond. That holds only a third to three quarters of a 4d or 5d ion's spin.", "A label such as O2 counts that element's sites, in the structure's order.", "The values with spin–orbit coupling rest on a further run, with no atom moved and the spins started along c. All the others leave it out.", "The gap in r²SCAN+U may be too narrow, but a U on Mo or W can also open a gap in a crystal that is really a metal.", "A U can give moments to a compound with one d electron that really has none, as it does the metal SrVO₃, and VO₂, whose ions really pair."], "caution": "Some of these results are doubtful; see the notes after them.", "values": {"magnetic_order": "antiferromagnetic", "kind_of_order_is_decided_in_this_method": true, "net_moment_μB_per_formula_unit": 0.0, "site_moments_μB": {"Mo": [0.41, -0.41], "O2": [0.06, -0.06]}, "with_spin_orbit": {"sizes_of_spin_moments_μB": {"Mo": 0.4}}, "without_it_on_the_same_k_points": {"sizes_of_spin_moments_μB": {"Mo": 0.41}}, "list_of_orders": [{"order": "the ground state's order (spins opposed in all of the Mo–Mo pairs at 3.95 Å, all at 4.41 Å and none at 6.32 Å)", "energy_meV_per_magnetic_atom": -123}, {"order": "spins opposed in all of the Mo–Mo pairs at 3.95 Å, all at 4.41 Å and all at 6.32 Å", "energy_meV_per_magnetic_atom": -123}, {"order": "spins opposed in all of the Mo–Mo pairs at 3.95 Å, none at 4.41 Å and all at 6.32 Å", "energy_meV_per_magnetic_atom": -122}, {"order": "spins opposed in all of the Mo–Mo pairs at 3.95 Å, none at 4.41 Å and none at 6.32 Å", "energy_meV_per_magnetic_atom": -122}, {"order": "parallel spins", "energy_meV_per_magnetic_atom": 0}]}, "structure": {"cell": {"a": 3.943, "c": 10.724}, "sites": [["Rb", "1a", 0, 0, 0], ["Ac", "1b", 0, 0, 0.5], ["Mo", "2h", 0.5, 0.5, 0.2949], ["O", "1d", 0.5, 0.5, 0.5], ["O", "2h", 0.5, 0.5, 0.1339], ["O", "4i", 0, 0.5, 0.3286]], "relaxed_in": "r²SCAN+U (U = 2.7 eV on Mo)", "starting_structure": "a calculated one from the Alexandria database"}, "ground_state": {"method": "r²SCAN+U", "program": "dft", "energy_above_hull_meV_per_atom": 8}, "notes_on_the_results": {"notes": ["By their coarse meshes of k-points, the list's energies can be several meV off.", "Spins are opposed in all of the Mo–Mo pairs at 3.94 Å and in all at 4.40 Å. The spins form (111) layers 1.1 to 1.6 Å apart, two up and two down. The pairs that O bridges at over 140° are Mo–O–Mo at 3.94 Å (159°) and 4.40 Å (180°), all opposed.", "This is the lowest state found from 13 collinear starts. The list's distances and energies, per Mo, are from rougher runs with fewer k-points, on the structure relaxed from parallel spins. With the two compared states relaxed and with the full k-points, this state lies 125 meV per Mo below parallel spins. The list leaves out further states, from −68 up.", "The electrons with a U may settle in several states, and this is the lowest that a search found in this cell."]}}